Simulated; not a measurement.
{"formula": "Y2Ni2Al", "space_group": "Immm", "property": "orbital make-up of the electronic states", "method": {"name": "r²SCAN, with Löwdin's projections of the states", "program": "our DFT code", "known_error": "In our tests on 61 crystals, our DFT code and VASP agreed within 0.05 eV on a centre and 1 point on a share nine times in ten, but another choice of orbitals often changes a share by 10 to 60% of itself, and typically moves a centre by 0.1 eV, or by 0.3 for an early metal's d and 0.7 for a metal's p."}, "notes": ["Our DFT code projects the states on free atoms' orbitals, made orthogonal by Löwdin's method, and our own script averages over energy, so counts and shares are approximate.", "A shell's centre is the mean energy of the middle 80% of its filled states, over all its element's atoms, and its marks are the means around their 10% and 90% points. Its count includes its share of the bonds, so a formally empty shell has one too.", "Energies are from the Fermi level, and states are counted down to −12 eV, or −17 for Y 4d and Al 3p. A shell may have gaps between its marks, so its centre is a mean and needn't be a level. Weight in a distant band can pull a mark far out, and the centre too.", "Densities of states are of both spins, and are converged to about 5%, except beside narrow peaks and in dips. Those at the Fermi level are averaged over about 0.1 eV, so beside a steep edge they take in its tail.", "The rest of the states lies in shells that aren't named, such as most elements' outer s, or in no orbital, as between the atoms. Most metals' empty p shells aren't projected on, so their neighbours' counts and shares take in part of that weight.", "The d shell of Y is wide enough to take in part of the neighbours' states, so its weight in the filled states and at the Fermi level can be too high."], "caution": "The crystal's structure or ground state is in some doubt; see the notes after the results.", "values": {"filled_shells": {"Y 4d": {"electrons_per_atom": 2.1, "centre_eV": -2.18, "lower_mark_eV": -4.7, "upper_mark_eV": -0.3}, "Ni 3d": {"electrons_per_atom": 8.9, "centre_eV": -1.99, "lower_mark_eV": -2.8, "upper_mark_eV": -1.1}, "Al 3p": {"electrons_per_atom": 2.5, "centre_eV": -2.46, "lower_mark_eV": -4.6, "upper_mark_eV": -0.3}}, "states_at_the_fermi_level_per_eV_per_atom": 0.58, "mean_states_per_eV_per_atom_in_ranges_from_the_fermi_level": {"−1.5 to 0 eV": 0.86, "−0.3 to 0 eV": 0.74, "0 to 0.3 eV": 0.7, "0 to 1.5 eV": 0.84}, "shares_at_the_fermi_level_percent": {"Y 4d": 37, "Ni 3d": 31, "Al 3p": 22, "the rest": 10}, "states_at_the_fermi_level_per_eV_per_atom_of_its_element": {"Y 4d": 0.53, "Ni 3d": 0.45, "Al 3p": 0.63}}, "structure": {"cell": {"a": 4.163, "b": 5.379, "c": 8.345}, "sites": [["Y", "4i", 0, 0, 0.298], ["Ni", "4g", 0, 0.2661, 0], ["Al", "2b", 0, 0.5, 0.5]], "relaxed_in": "r²SCAN", "starting_structure": "a calculated one from the Materials Project"}, "ground_state": {"method": "r²SCAN", "program": "our DFT code", "energy_above_hull_meV_per_atom": 0, "magnetic_order": "none"}, "notes_on_the_results": {"notes": ["Within 1.5 eV of the Fermi level the density of states, per eV and atom and averaged over about 0.1 eV, is highest (1.60) at −1.30 eV. Within 1.5 eV of the Fermi level it is lowest (0.57) at −0.60 eV.", "The remaining notes are on the crystal's structure and ground state.", "Learned potentials relaxed some other structures of this formula and put them higher, and DFT didn't calculate them, so one may still be lower."]}, "run_times": {"this_property": ["Our DFT code, r²SCAN single point with density of states (5 atoms, 10×10×10 k-mesh, 18×18×18 k-mesh for the density of states): 16 s on 16 vCPUs (AMD EPYC)."]}}